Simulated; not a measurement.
{"formula": "Ag2HgSnTe3S", "space_group": "Cm", "property": "Seebeck coefficient against doping and temperature", "of": {"carriers": "electrons"}, "method": {"name": "Boltzmann equation at a constant relaxation time, on HSE06's bands with spin–orbit coupling, as our own script fitted them to its levels and r²SCAN's", "program": "The DFT code and BoltzTraP2 26.3.1", "known_error": "In our tests on five undoped semimetals at 300 K, it had the wrong sign in two, and missed the measured coefficients by 8 to 79 μV/K, while it gave another, Fe₂VAl, a false gap of about 1 eV. In later tests with the DFT code on ScAs and WSi₂, whose bands overlap by over 1 eV, it had the right signs, and missed their small coefficients by up to 7 μV/K. In our tests on 16 doped crystals with gaps under 1 eV in r²SCAN, it missed 66 measured coefficients by 20 μV/K in the median, and nine in ten by under 70."}, "notes": ["BoltzTraP2 interpolated the bands from 379 k-points that symmetry leaves distinct, and misses further points near the edges by about 2 meV.", "The undoped values hang on the gap, and the coefficient above all on the assumption that electrons and holes have the same relaxation time. At 300 K they hold only for a perfect crystal, since a real one's defects can outnumber so few carriers.", "Each mass is that of one parabolic band with as many electrons and the same conductivity or Seebeck coefficient. Those are of the electrons alone, and count the undoped crystal's own among them.", "The values without an axis are for grains of all orientations side by side. In so low a symmetry the axes are the conductivity's principal ones, which are found anew at each doping and temperature.", "While one sign of carrier conducts, the coefficient depends on how the relaxation time changes with energy, and not on its length. The second set of values has scattering in proportion to the density of states, which in doped crystals missed measurements by more, nearly always falling short, and sometimes had the wrong sign.", "Doping only moves the Fermi level in the static crystal's bands, which is crude at 10²¹ per cm³. Phonon drag and polarons are left out, and whether the crystal can be so doped or so heated isn't calculated.", "The remaining notes are on the crystal's structure and ground state.", "The ground state's two gaps alone don't show whether spin–orbit coupling has inverted the bands.", "r²SCAN+rVV10 puts Cu's and Ag's filled d levels too high, so such a compound's gap is typically 0.6 to 1.1 eV too narrow, and can close."], "caution": "Some of these results are doubtful; see the notes after them.", "structure": {"cell": {"a": 8.739, "b": 8.94, "c": 7.628, "beta": 124.69}, "sites": [["Ag", "4b", 0, 0.219, 0], ["Hg", "2a", 0.5279, 0, 0.4713], ["Sn", "2a", 0.0243, 0, 0.4622], ["Te", "2a", 0.6351, 0, 0.1879], ["Te", "4b", 0.1214, 0.2446, 0.7298], ["S", "2a", 0.1451, 0, 0.2423]], "relaxed_in": "r²SCAN+rVV10", "starting_structure": "a calculated one from the Open Quantum Materials Database"}, "values": {"net_doping_per_cm3": [1e+18, 1e+19, 1e+20, 1e+21], "seebeck_coefficient_microvolt_per_K": {"300 K": [-212, -78, -46, null], "600 K": [-315, -165, -92, null], "900 K": [-244, -238, -134, null]}, "seebeck_coefficient_with_scattering_by_density_of_states_microvolt_per_K": {"300 K": [-167, -16, 1, null], "600 K": [-237, -63, -3, null], "900 K": [-233, -114, -12, null]}, "seebeck_coefficient_by_axis_microvolt_per_K": {"best conducting": {"300 K": [-207, -77, -50, null], "600 K": [-318, -161, -98, null], "900 K": [-284, -238, -141, null]}, "second": {"300 K": [-217, -77, -46, null], "600 K": [-314, -163, -93, null], "900 K": [-270, -241, -138, null]}, "third": {"300 K": [-211, -80, -43, null], "600 K": [-314, -171, -85, null], "900 K": [-176, -236, -123, null]}}, "conductivity_over_relaxation_time_1e18_per_ohm_m_s": {"300 K": [0.22, 1.9, 12, null], "600 K": [0.2, 1.7, 11, null], "900 K": [0.36, 1.5, 11, null]}, "conductivity_over_relaxation_time_by_axis_1e18_per_ohm_m_s": {"best conducting": {"300 K": [0.24, 2.1, 13, null], "600 K": [0.21, 1.8, 12, null], "900 K": [0.37, 1.6, 11, null]}, "second": {"300 K": [0.24, 2.0, 12, null], "600 K": [0.21, 1.8, 12, null], "900 K": [0.36, 1.5, 11, null]}, "third": {"300 K": [0.2, 1.7, 11, null], "600 K": [0.18, 1.5, 10, null], "900 K": [0.35, 1.4, 9.5, null]}}, "undoped_seebeck_coefficient_microvolt_per_K": {"300 K": -402, "600 K": -242, "900 K": -182}, "undoped_seebeck_coefficient_with_scattering_by_density_of_states_microvolt_per_K": {"300 K": -726, "600 K": -380, "900 K": -253}, "undoped_seebeck_coefficient_by_axis_microvolt_per_K": {"best conducting": {"300 K": -135, "600 K": -123, "900 K": -80}, "second": {"300 K": -569, "600 K": -332, "900 K": -249}, "third": {"300 K": -553, "600 K": -281, "900 K": -225}}, "undoped_conductivity_over_relaxation_time_1e18_per_ohm_m_s": {"300 K": 0.00017, "600 K": 0.035, "900 K": 0.29}, "undoped_conductivity_over_relaxation_time_by_axis_1e18_per_ohm_m_s": {"best conducting": {"300 K": 0.00019, "600 K": 0.037, "900 K": 0.3}, "second": {"300 K": 0.00016, "600 K": 0.034, "900 K": 0.28}, "third": {"300 K": 0.00016, "600 K": 0.034, "900 K": 0.28}}, "undoped_carriers_of_each_sign_per_cm3": {"300 K": 590000000000000.0, "600 K": 1.4e+17, "900 K": 1.4e+18}, "fermi_level_above_the_conduction_band_bottom_eV": {"300 K": [0.01, 0.14, 0.36, null], "600 K": [-0.05, 0.1, 0.34, null], "900 K": [-0.1, 0.04, 0.3, null]}, "conductivity_mass_in_electron_masses": {"300 K": [0.13, 0.15, 0.24, null], "600 K": [0.14, 0.16, 0.25, null], "900 K": [0.18, 0.19, 0.26, null]}, "seebeck_mass_in_electron_masses": {"300 K": [0.11, 0.12, 0.34, null], "600 K": [0.13, 0.16, 0.35, null], "900 K": [0.19, 0.22, 0.38, null]}, "highest_power_factor_over_relaxation_time_1e10_W_per_m_K2_s": {"300 K": 3.3, "600 K": 12, "900 K": 23}, "doping_at_that_power_factor_per_cm3": {"300 K": 2e+20, "600 K": 3e+20, "900 K": 3e+20}, "seebeck_coefficient_at_that_power_factor_microvolt_per_K": {"300 K": -37, "600 K": -67, "900 K": -92}, "with_a_coefficient_of_at_least_100_microvolt_per_K": {"highest_power_factor_over_relaxation_time_1e10_W_per_m_K2_s": {"300 K": 1.1, "600 K": 8.8, "900 K": 23}, "doping_at_that_power_factor_per_cm3": {"300 K": 3e+18, "600 K": 7e+19, "900 K": 3e+20}, "seebeck_coefficient_at_that_power_factor_microvolt_per_K": {"300 K": -129, "600 K": -101, "900 K": -100}}, "gap_of_these_bands_eV": 0.43}, "ground_state": {"method": "r²SCAN+rVV10", "program": "dft", "energy_above_hull_meV_per_atom": 46, "magnetic_order": "none"}, "notes_on_the_results": {"notes": ["The bands are r²SCAN's, corrected by a fit to HSE06's own levels at 38 k-points. Near the edges the fit misses a point that is left out of it by about 6 meV, on average.", "The bands have a gap of 0.43 eV, against a gap of 0.14 eV in r²SCAN with spin–orbit coupling. HSE06 was made self-consistent on a thin k-mesh, which can widen a narrow gap by about 0.05 eV.", "Within 0.3 eV of their bottom, the conduction bands have minima at a point near k = (0.03, 0, 0) (one valley, in one spin–orbit branch) and at the zone-boundary point k = (1, 0, −0.5) (one valley, 0.19 eV higher). Here k is in the reciprocal axes of the conventional cell. Valleys with a barrier of under 15 meV between them count as one. Where the coupling parts the spins, a valley that is named for a point may lie beside it.", "The undoped crystal's own electrons and holes change the coefficient by 10 μV/K or more up to 10¹⁸ per cm³ at 900 K, and the second set's often at heavier doping and lower temperature too. Those values hang on the gap, and on giving electrons and holes the same relaxation time.", "A null Seebeck coefficient at one doping is where the Fermi level would lie over 0.5 eV beyond the gap, which wasn't calculated.", "The highest power factor is sought among the dopings of 10¹⁷ to 10²¹ per cm³ that give the coefficient the carriers' own sign, and leave the Fermi level within 0.5 eV of the gap. At 600 K it is still rising at one of those limits. At 300, 600 and 900 K its coefficient is under 100 μV/K in size, so the carriers' own conduction of heat would leave a poor thermoelectric."]}, "run_times": {"this_property": ["r²SCAN single point, 2 runs (8 atoms): 10 s (36 k-points) and 34 s (144 k-points) on 4 vCPUs (Intel Xeon).", "r²SCAN single point with band energies (8 atoms, 100 k-points, bands at 147 k-points): 38 s on 16 vCPUs (Intel Xeon).", "r²SCAN single point with band energies, 3 runs (8 atoms, 100 k-points): from 17 s (bands at 15 k-points) to 20 s (bands at 20 k-points) on 4 vCPUs, summing to 56 s.", "r²SCAN+SOC single point with band energies, 8 runs (8 atoms, 75 k-points): from 16 s (bands at 8 k-points) to 1.9 min (bands at 80 k-points) on 16 vCPUs, summing to 8.7 min.", "Gaussian-process model of a hybrid's correction to the bands, 3 runs: 2 s each on 4 vCPUs, summing to 6 s.", "HSE06+SOC single point with band energies, 2 runs (8 atoms, 16 k-points, light settings): 2.6 min (bands at 12 k-points) and 3.5 min (bands at 18 k-points) on 16 vCPUs (AMD EPYC).", "BoltzTraP2, band interpolation and Boltzmann transport (8 atoms, 10 bands, 379 irreducible k-points): 14 s on 4 vCPUs (AMD EPYC).", "BoltzTraP2, band interpolation and search for valleys (8 atoms, 10 bands, 379 irreducible k-points): 13 s on 4 vCPUs (AMD EPYC).", "Together these used 4.3 vCPU-hours."]}}